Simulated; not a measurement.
{"formula": "CaCeN2", "space_group": "R-3m", "property": "band gap", "method": {"name": "HSE06, without phonons or spin–orbit coupling, but for the values that name the coupling", "program": "dft", "known_error": "In our three tests on gaps that end in an empty f level, HSE06 without spin–orbit coupling lay 0 to 1.1 eV above the measured optical gap."}, "notes": ["Coordinates of k are in the reciprocal axes of the conventional cell."], "caution": "The crystal's structure or ground state is in some doubt; see the notes after the results.", "values": {"band_gap_eV": 2.47, "gap_type": "direct", "valence_top_at": "zone-boundary point k = (0, 0.5, 1)", "conduction_bottom_at": "zone-boundary point k = (0, 0.5, 1)", "least_direct_gap_eV": 2.47, "band_gap_with_spin_orbit_eV": 2.38}, "structure": {"cell": {"a": 3.567, "c": 17.087}, "sites": [["Ca", "3a", 0, 0, 0], ["Ce", "3b", 0, 0, 0.5], ["N", "6c", 0, 0, 0.2406]], "relaxed_in": "r²SCAN", "starting_structure": "a calculated one from the Alexandria database"}, "ground_state": {"method": "r²SCAN", "program": "dft", "energy_above_hull_meV_per_atom": 0, "band_gap_eV": 1.57, "magnetic_order": "none"}, "notes_on_the_results": {"notes": ["The gap with spin–orbit coupling is HSE06's, less the 0.09 eV that the coupling takes from the gap in r²SCAN on this structure.", "The remaining notes are on the crystal's structure and ground state.", "Learned potentials relaxed some other structures of this formula and put them higher, and DFT didn't calculate them, so one may still be lower."]}, "run_times": {"this_property": ["HSE06 single point with band energies (4 atoms, 196 k-points, bands at 5 k-points): 37 s on 16 vCPUs (AMD EPYC).", "r²SCAN+SOC single point with band energies (4 atoms, 196 k-points, with a search for the band edges over many further k-points): 9 s on 4 vCPUs (AMD EPYC).", "Together these used 10 vCPU-minutes.", "Of these, the runs added for a study of the band edges with spin–orbit coupling (methods run: r²SCAN+SOC) used 36 vCPU-seconds.", "A calculation may also rest on runs that weren't added for it."]}}